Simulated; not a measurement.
{"material": "amorphous SiO₂/largely crystalline HfO₂ with an oxide layer of 75% Nb and 25% Ta", "family": "dipole layers between amorphous silica and largely crystalline hafnia", "design": {"dopant": "Ta", "codopant": "Nb", "share": 75}, "added_cations_1e14_per_cm2": {"Nb": 5.44, "Ta": 1.81}, "method": "Learned potentials made this structure. NEP89 quenched the two films, and PET-MAD relaxed them, and then, with every mass set to 25 u, melted the middle of the stack at 5000 K, held it at 3200 K for 4.5 ps, cooled it to 1400 K in 9 ps and then to 100 K, and relaxed it. r²SCAN at 500 eV (PAW, Γ point, dipole correction) then relaxed it for up to 12 steps, towards 0.12 eV/Å. Atoms tagged 0 stayed where the potentials put them, and those tagged 2 moved as one body. The undoped stacks' and crystalline oxides' values were calculated beforehand in the DFT code, with the same PAW files. A threshold shift is the vacuum step of a blank, which is the same stack with a layer of HfO₂, less this stack's.", "check_against_measurements": "This method missed its check: for six elements, differences between mean shifts were 0.32 V off, where 0.25 was allowed and predicting no change gives 0.44. That supports a large change's direction, and not its size. The other quantities are unchecked. No measured shift was compared for Nb.", "limits": "There is no silicon channel, gate metal or fixed charge, and the layer was put at the interface by hand. The potentials have no explicit long-range electrostatics. PET-MAD's energies favour large dipoles more than r²SCAN's do, so it probably exaggerates differences between layers. The slab's free faces can set its gap. The melt's height is fixed by an assumed volume for each oxide, which the added thickness mostly repeats.", "note": "This is one small glass. Its step scatters from glass to glass by 0.6 to 1.2 V, depending on the layer, so only the mean of many is a prediction. A state's shares are as the DFT code divides it among the atoms, and another division would give other shares.", "zero_of_the_shifts": "The blank only adds HfO₂ to HfO₂, which should shift nothing, yet its vacuum step lies 0.26 ± 0.05 V from that of the stack with no layer, for an unknown cause. So the zero of these shifts is unsure by about that much, and those from the blank were mostly more negative than the measured ones.", "threshold_shift_of_all_cells_V": {"mean": -0.292, "standard_error": 0.065, "cells": 128, "mean_from_the_stack_with_no_layer": -0.027}, "r2SCAN": {"vacuum_step_hafnia_less_silica_eV": -0.685, "slab_gap_eV": 2.336, "highest_filled_state_shares": {"Si": 0.0, "O": 0.95, "Hf": 0.05, "Ta": 0.0, "Nb": 0.0}, "lowest_empty_state_shares": {"Si": 0.0, "O": 0.35, "Hf": 0.02, "Ta": 0.01, "Nb": 0.61}, "threshold_shift_V": -1.337, "largest_force_left_eV_per_angstrom": 0.093, "dopants": {"Nb": {"effective_coordination_number": 5.0, "oxygen_bond_angstrom": 1.948, "share_of_its_oxygens_on_Si": 0.2, "share_of_its_oxygens_on_Hf": 0.52}, "Ta": {"effective_coordination_number": 4.08, "oxygen_bond_angstrom": 1.887, "share_of_its_oxygens_on_Si": 0.38, "share_of_its_oxygens_on_Hf": 0.25}}, "Si_O_Si_bridges": 41, "oxygens_on_one_Si": 14, "O_O_bonds": 0}, "structure_from_the_learned_potentials": {"cell_angstrom": [10.5, 10.5, 30.0], "elements": "Si O Si O Si O Si Si O O O Si O Si O O O Si O O O O Si O Si O O O O Si O O O O O O Si Si Si Si Si O O O O O Si O O O O O O O O O Si O O O Si Si O O O Si O Si O O Si Si O O Hf Hf O O Hf O Hf O O O O Hf Hf O Hf O Hf O O Hf O O O O O Hf O Hf O O O O Hf O O O O Hf O O Hf O O Hf Hf O O Hf O Hf Hf O Hf O O O Hf O O O Hf O O O O O O Hf Hf O Ta O Nb O Nb O O O O Nb O O O Nb O Nb O O O O O Nb O O O Ta O O", "tags": "0101000011111101111111011001100100101110100001111000001000010100110100101212211221211221122211122111212111112212111122111222121212212212221212221111111111111111111111111111", "positions_angstrom": [[3.743, 9.258, 7.324], [5.207, 3.934, 10.803], [0.996, 9.025, 6.482], [3.744, 1.732, 10.974], [5.669, 6.847, 7.49], [3.729, 0.395, 7.538], [1.188, 6.043, 6.163], [9.689, 3.949, 5.932], [10.142, 6.926, 15.292], [4.946, 6.453, 15.103], [6.419, 4.325, 14.785], [8.731, 0.989, 9.36], [0.724, 8.252, 10.411], [1.325, 3.775, 10.768], [6.398, 7.084, 8.915], [9.664, 2.432, 15.898], [7.555, 6.647, 14.426], [0.808, 4.343, 13.691], [0.154, 4.442, 9.92], [9.152, 10.066, 9.976], [5.717, 5.697, 12.706], [1.102, 2.18, 11.054], [3.985, 4.706, 6.284], [6.92, 2.114, 15.473], [2.216, 1.028, 11.153], [5.349, 4.508, 5.359], [6.988, 3.467, 7.192], [8.632, 1.996, 10.645], [4.682, 9.522, 11.31], [10.188, 5.199, 8.597], [9.614, 4.097, 7.559], [8.51, 7.825, 10.802], [8.946, 6.193, 8.882], [3.477, 3.138, 6.523], [1.354, 4.512, 12.176], [4.702, 2.614, 8.605], [6.358, 4.682, 11.627], [8.654, 6.507, 15.607], [4.125, 3.074, 10.03], [4.295, 1.884, 7.22], [7.786, 2.038, 12.019], [2.595, 9.152, 6.175], [4.532, 5.652, 7.535], [8.241, 4.316, 5.226], [0.747, 9.041, 8.093], [2.726, 3.876, 9.936], [4.636, 6.352, 16.723], [8.29, 7.647, 16.756], [8.583, 4.985, 16.232], [8.18, 1.117, 6.188], [0.695, 7.567, 5.816], [9.844, 1.242, 8.198], [0.072, 10.287, 5.994], [0.232, 5.026, 5.346], [1.962, 10.486, 9.986], [2.716, 5.594, 5.759], [6.854, 4.629, 6.041], [5.634, 1.477, 6.408], [7.288, 1.22, 8.599], [6.454, 1.1, 11.944], [9.772, 1.103, 6.546], [9.763, 8.896, 10.939], [5.046, 8.304, 6.987], [3.22, 8.6, 8.717], [7.336, 5.498, 10.698], [7.764, 6.753, 9.806], [6.85, 6.189, 6.551], [1.728, 9.01, 9.358], [0.929, 5.877, 7.774], [10.278, 2.436, 5.748], [6.151, 5.85, 14.245], [7.044, 1.832, 7.103], [5.418, 9.836, 13.963], [3.038, 3.042, 22.761], [5.136, 1.391, 19.251], [1.789, 6.534, 24.347], [5.892, 4.789, 24.771], [0.79, 4.146, 17.067], [2.883, 9.964, 20.528], [0.643, 4.785, 24.774], [1.79, 3.037, 24.347], [1.797, 0.54, 15.593], [8.288, 3.036, 22.762], [9.433, 8.089, 20.975], [1.158, 10.031, 19.385], [9.701, 8.285, 23.243], [7.04, 3.037, 24.348], [4.228, 4.754, 21.214], [2.761, 3.222, 20.682], [0.645, 8.285, 24.768], [4.452, 8.289, 23.243], [5.567, 10.038, 22.958], [3.385, 8.865, 18.758], [0.894, 10.063, 13.928], [9.364, 9.926, 18.427], [0.645, 1.287, 24.77], [8.286, 6.54, 22.761], [6.857, 4.855, 21.193], [5.495, 7.584, 17.358], [5.635, 4.667, 19.587], [3.086, 4.79, 24.719], [8.269, 6.356, 20.631], [0.315, 6.533, 22.958], [7.093, 10.146, 16.382], [4.248, 8.381, 21.04], [4.405, 6.305, 19.278], [10.446, 1.202, 19.488], [1.904, 8.506, 14.307], [0.317, 3.037, 22.957], [3.036, 10.036, 22.76], [3.264, 0.71, 18.758], [9.702, 4.785, 23.244], [9.256, 1.438, 21.061], [6.584, 2.664, 19.726], [0.11, 8.264, 19.422], [4.126, 3.254, 19.217], [8.337, 1.29, 24.719], [1.788, 10.035, 24.344], [1.594, 7.062, 15.582], [4.194, 1.147, 21.069], [8.67, 1.78, 13.359], [9.702, 1.288, 23.244], [5.894, 1.287, 24.773], [7.038, 6.538, 24.346], [8.251, 3.241, 20.694], [3.087, 8.287, 24.718], [9.535, 4.7, 18.016], [3.086, 1.289, 24.712], [7.732, 4.961, 18.957], [8.334, 4.788, 24.716], [4.452, 4.788, 23.244], [9.514, 4.774, 21.127], [8.337, 8.288, 24.719], [8.286, 10.039, 22.762], [2.966, 6.432, 20.672], [5.566, 3.038, 22.959], [3.037, 6.538, 22.761], [5.895, 8.29, 24.77], [3.235, 3.217, 16.132], [0.313, 10.036, 22.958], [5.248, 4.844, 17.164], [4.454, 1.287, 23.242], [7.04, 10.037, 24.348], [5.566, 6.539, 22.956], [8.444, 3.104, 14.77], [1.663, 5.415, 14.514], [4.785, 0.293, 12.423], [5.297, 1.829, 17.198], [5.266, 8.273, 19.129], [1.66, 7.971, 20.627], [4.041, 10.058, 16.42], [9.797, 9.911, 15.265], [9.907, 6.466, 18.867], [5.471, 0.337, 15.567], [1.217, 2.842, 14.253], [5.906, 10.033, 19.111], [4.673, 1.775, 14.54], [1.402, 2.648, 16.161], [9.676, 4.361, 13.822], [5.15, 3.209, 15.946], [7.254, 3.546, 12.357], [1.487, 1.692, 20.62], [1.082, 1.425, 17.683], [2.47, 0.365, 12.617], [1.146, 8.644, 17.198], [2.277, 10.216, 17.393], [6.744, 7.461, 19.953], [1.798, 4.882, 20.28], [3.055, 6.512, 16.826], [8.763, 9.459, 16.7], [9.508, 2.938, 18.967], [10.168, 9.508, 12.389]]}, "structure_after_r2SCAN": {"cell_angstrom": [10.5, 10.5, 30.0], "elements": "Si O Si O Si O Si Si O O O Si O Si O O O Si O O O O Si O Si O O O O Si O O O O O O Si Si Si Si Si O O O O O Si O O O O O O O O O Si O O O Si Si O O O Si O Si O O Si Si O O Hf Hf O O Hf O Hf O O O O Hf Hf O Hf O Hf O O Hf O O O O O Hf O Hf O O O O Hf O O O O Hf O O Hf O O Hf Hf O O Hf O Hf Hf O Hf O O O Hf O O O Hf O O O O O O Hf Hf O Ta O Nb O Nb O O O O Nb O O O Nb O Nb O O O O O Nb O O O Ta O O", "tags": "0101000011111101111111011001100100101110100001111000001000010100110100101212211221211221122211122111212111112212111122111222121212212212221212221111111111111111111111111111", "positions_angstrom": [[3.743, 9.258, 7.324], [5.142, 3.912, 10.799], [0.996, 9.025, 6.482], [3.713, 1.677, 10.98], [5.669, 6.847, 7.49], [3.729, 0.395, 7.538], [1.188, 6.043, 6.163], [9.689, 3.949, 5.932], [10.1, 6.642, 15.378], [4.907, 6.228, 15.149], [6.317, 4.07, 14.765], [8.73, 0.936, 9.354], [0.705, 8.172, 10.378], [1.277, 3.697, 10.77], [6.398, 7.084, 8.915], [9.653, 2.137, 15.924], [7.522, 6.379, 14.498], [0.77, 4.126, 13.733], [0.143, 4.425, 9.917], [9.15, 9.982, 9.904], [5.704, 5.592, 12.726], [1.066, 2.098, 11.033], [3.985, 4.706, 6.284], [6.897, 1.938, 15.63], [2.199, 0.966, 11.185], [5.349, 4.508, 5.359], [6.988, 3.467, 7.192], [8.627, 1.869, 10.687], [4.588, 9.435, 11.351], [10.188, 5.199, 8.597], [9.614, 4.097, 7.559], [8.488, 7.779, 10.824], [8.946, 6.193, 8.882], [3.477, 3.138, 6.523], [1.276, 4.369, 12.211], [4.702, 2.614, 8.605], [6.331, 4.622, 11.599], [8.607, 6.237, 15.688], [4.084, 3.016, 10.04], [4.295, 1.884, 7.22], [7.715, 1.939, 12.022], [2.595, 9.152, 6.175], [4.532, 5.652, 7.535], [8.241, 4.316, 5.226], [0.747, 9.041, 8.093], [2.678, 3.81, 9.938], [4.573, 6.103, 16.763], [8.242, 7.391, 16.819], [8.522, 4.704, 16.294], [8.18, 1.117, 6.188], [0.695, 7.567, 5.816], [9.844, 1.242, 8.198], [0.072, 10.287, 5.994], [0.232, 5.026, 5.346], [1.943, 10.42, 10.024], [2.716, 5.594, 5.759], [6.854, 4.629, 6.041], [5.634, 1.477, 6.408], [7.288, 1.22, 8.599], [6.386, 1.006, 11.932], [9.772, 1.103, 6.546], [9.754, 8.839, 10.912], [5.046, 8.304, 6.987], [3.22, 8.6, 8.717], [7.287, 5.463, 10.669], [7.75, 6.726, 9.809], [6.85, 6.189, 6.551], [1.721, 8.966, 9.363], [0.929, 5.877, 7.774], [10.278, 2.436, 5.748], [6.102, 5.621, 14.281], [7.044, 1.832, 7.103], [5.412, 9.642, 13.973], [2.986, 2.71, 22.817], [5.116, 1.085, 19.29], [1.737, 6.202, 24.404], [5.84, 4.457, 24.828], [0.736, 3.859, 17.083], [2.827, 9.662, 20.583], [0.59, 4.453, 24.83], [1.738, 2.705, 24.404], [1.773, 0.321, 15.611], [8.235, 2.704, 22.818], [9.366, 7.779, 21.023], [1.112, 9.72, 19.426], [9.649, 7.952, 23.3], [6.987, 2.705, 24.404], [4.189, 4.434, 21.262], [2.749, 2.872, 20.743], [0.593, 7.953, 24.824], [4.4, 7.957, 23.299], [5.514, 9.706, 23.014], [3.324, 8.578, 18.799], [0.882, 9.897, 13.954], [9.319, 9.676, 18.444], [0.592, 0.955, 24.827], [8.234, 6.208, 22.817], [6.819, 4.511, 21.248], [5.436, 7.304, 17.431], [5.592, 4.377, 19.649], [3.033, 4.458, 24.776], [8.223, 6.037, 20.705], [0.263, 6.201, 23.014], [7.08, 9.904, 16.395], [4.188, 8.06, 21.077], [4.31, 5.987, 19.316], [10.413, 0.904, 19.534], [1.817, 8.287, 14.285], [0.265, 2.705, 23.013], [2.984, 9.704, 22.816], [3.232, 0.41, 18.815], [9.65, 4.453, 23.301], [9.226, 1.109, 21.104], [6.568, 2.36, 19.72], [0.044, 7.962, 19.484], [4.11, 2.942, 19.265], [8.284, 0.958, 24.775], [1.736, 9.703, 24.401], [1.548, 6.847, 15.593], [4.167, 0.837, 21.108], [8.537, 1.643, 13.39], [9.65, 0.955, 23.3], [5.842, 0.955, 24.829], [6.986, 6.206, 24.403], [8.208, 2.906, 20.754], [3.034, 7.955, 24.774], [9.494, 4.402, 18.095], [3.034, 0.957, 24.769], [7.701, 4.67, 19.003], [8.281, 4.456, 24.772], [4.4, 4.456, 23.3], [9.459, 4.45, 21.173], [8.285, 7.956, 24.776], [8.234, 9.706, 22.818], [2.888, 6.084, 20.732], [5.513, 2.705, 23.015], [2.984, 6.205, 22.817], [5.842, 7.958, 24.826], [3.208, 2.954, 16.138], [0.261, 9.704, 23.014], [5.188, 4.589, 17.182], [4.402, 0.955, 23.298], [6.988, 9.705, 24.405], [5.513, 6.207, 23.012], [8.425, 2.89, 14.868], [1.639, 5.189, 14.555], [4.753, 0.17, 12.497], [5.203, 1.507, 17.222], [5.205, 7.958, 19.221], [1.6, 7.637, 20.649], [3.982, 9.746, 16.435], [9.777, 9.646, 15.267], [9.916, 6.158, 18.909], [5.426, 0.064, 15.638], [1.187, 2.619, 14.268], [5.862, 9.712, 19.165], [4.689, 1.524, 14.571], [1.378, 2.375, 16.183], [9.642, 4.144, 13.902], [5.118, 2.956, 16.001], [7.231, 3.468, 12.27], [1.471, 1.343, 20.67], [1.073, 1.146, 17.725], [2.449, 0.295, 12.645], [1.102, 8.39, 17.212], [2.247, 9.929, 17.457], [6.656, 7.073, 20.019], [1.761, 4.516, 20.331], [2.992, 6.268, 16.841], [8.749, 9.196, 16.713], [9.492, 2.643, 19.032], [10.166, 9.458, 12.351]]}, "run_times": ["melt and quench of 2 cells with the learned potential PET-MAD, 64 runs (172 atoms): 2,526 to 6,703 s each on 4 vCPUs (AMD EPYC, Intel Xeon).", "r²SCAN relaxation, 128 runs (172 atoms): 105 to 1,336 s each on 16 vCPUs (AMD EPYC, Intel Xeon).", "HSE06 single point, 4 runs (172 atoms): 536 to 884 s each on 16 vCPUs (AMD EPYC)."]}